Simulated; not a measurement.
{"formula": "CsCo2PdCl8", "space_group": "R-3", "property": "band gap", "method": {"name": "HSE06, without phonons or spin–orbit coupling", "program": "dft", "known_error": "In our tests on 44 magnetic insulators of 3d metals, HSE06 missed the measured gap, mostly an edge of absorption, by 0.7 eV on average, and was usually too wide."}, "notes": ["The least direct gap is taken within one spin.", "HSE06's band edges were sought on its k-mesh, at points where the ground state's bands lie at or near their edges, and where its own levels pointed to a narrower gap. So a place that symmetry doesn't fix is usually taken from those bands, and is only rough.", "HSE06 can hold up moments and open a false gap in a compound that is really a metal, as many with one d electron or a mixed valence are.", "Coordinates of k are in the reciprocal axes of the conventional cell.", "The remaining notes are on the crystal's structure and ground state.", "r²SCAN+U+rVV10 can choose the wrong magnetic order, or give one to a crystal that really has none."], "caution": "The crystal's structure or ground state is in some doubt; see the notes after the results.", "values": {"band_gap_eV": 1.29, "gap_type": "indirect", "valence_top_at": "zone-boundary point k = (0, 0, 1.5)", "conduction_bottom_at": "zone-boundary point k = (0, 0.5, 1)", "least_direct_gap_eV": 1.47, "least_direct_gap_at": "near k = (0.31, −0.28, 1.4)", "sizes_of_the_largest_moments_within_atomic_spheres_μB": {"Co": 2.55, "Pd": 0.53}}, "structure": {"cell": {"a": 6.195, "c": 27.202}, "sites": [["Cs", "3a", 0, 0, 0], ["Co", "6c", 0, 0, 0.2409], ["Pd", "3b", 0, 0, 0.5], ["Cl", "6c", 0, 0, 0.322], ["Cl", "18f", -0.0202, 0.3078, 0.4484]], "relaxed_in": "r²SCAN+U+rVV10 (U = 2.3 eV on Co)", "starting_structure": "a calculated one from the Alexandria database"}, "ground_state": {"method": "r²SCAN+U+rVV10", "program": "dft", "energy_above_hull_meV_per_atom": 88, "band_gap_eV": 0.4, "magnetic_order": "ferrimagnetic", "kind_of_order_is_decided_in_this_method": false}, "notes_on_the_results": {"notes": ["Both edges belong to the minority spin.", "The remaining notes are on the crystal's structure and ground state.", "The magnetic order is undecided, since the states that were compared may fill their orbitals differently.", "A distortion to a lower symmetry strains the crystal by up to 3.0% and shifts atoms by up to 0.07 Å, which is averaged out in the structure that is given."]}, "run_times": {"this_property": ["HSE06 single point with band energies (12 atoms, 32 k-points, bands at 2 k-points, spin-polarised): 52 s on 16 vCPUs (Intel Xeon)."]}}